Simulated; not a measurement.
{"title": "Diffusion of Pt through C49 TiSi₂, by Ti vacancies", "series": ["Guests in C49 TiSi₂, on the Ti site", "Pt in silicides, on a metal's site"], "method": "Plane-wave PAW DFT in our DFT code, in a neutral periodic cell of the ideal crystal, of fixed size, at 0 K, with no zero-point energy or spin–orbit coupling. The learned potential PET-OMat-S 1.0 proposed starting structures, and gives none of the values. r²SCAN relaxed them with quicker settings: a 2×2×2 k-mesh, a smearing of 0.2 eV, coarser grids, larger cores for a host's late metals, and plane waves that fade out around 390 eV. r²SCAN's energies are single points at those structures, on a 5×5×5 mesh (interpolated from a coarser one) with that cutoff at 570 eV and a search for lower electronic and magnetic states, and are extrapolated from a smearing of 0.1 eV to none. PBEsol, RPBE and optB86b-vdW gave single points on the coarse mesh, with spin only where r²SCAN has moments and with those structures stretched to each one's own lattice, and take r²SCAN's correction for the mesh.", "search": "The potential found 27 forms and tried 180 paths between them. r²SCAN then made 27 relaxations, screened the saddles that could matter by single points, and made 40 climbing-image elastic bands, from bent starts. No saddle's vibrations were calculated. The search allows one vacancy, within 6.0 Å of the guest, and at most one host atom on a wrong site, so it leaves out clusters of vacancies. This is diffusion through the perfect lattice, while in a real film grain boundaries are often much faster.", "definitions": "The migration barrier is the highest saddle of the lowest path found on which the guest can travel without end, over the defect's lowest form. The pair has to travel as a whole, so the vacancy must also get round the guest, or leave it and come back. A binding energy is positive where the two attract. The activation energies are the highest saddle over the lone guest on its site, with and without the cost of making the vacancy, and hold at low temperature while few guests are paired. But where a vacancy costs less than the binding energy, most guests on these sites are paired in equilibrium, so the one with equilibrium vacancies counts from the pair, and equals the migration barrier. Clusters aren't allowed for. A guest that prefers another sort of site has to pay that difference too. A removed host atom goes to a reservoir at either of two limits. Each is where the host meets that pure element (hexagonal close-packed Ti; diamond-cubic Si) or, if that comes first, where the other element's vacancies cost nothing. Each method has its own limits, which are named as in r²SCAN. These are outer bounds, which ignore antisites, the host's other compounds and any that the guest would form. A relaxation volume is by how much the defect would swell the crystal at a fixed shape (which the bulk modulus also assumes), and directions are on the conventional cell's three axes.", "known_errors": "Against measurements, the main method's activation energies with equilibrium vacancies, taken at a pure element's chemical potential or midway between the two and not at these records' narrower limits, were 51% off on average (2.25 eV, and at worst 101% too high, for Mo in MoSi₂) for 10 cases in TiC, ZrC, NbC, NiAl, MoSi₂, TiSi₂, CoSi₂ and TiN, and 9 were too high. That misses our mark for the values. The other functionals erred alike. The cell's size and the search's limits explain a part. The rest, which wasn't tested, is probably that real samples are off stoichiometry, and diffuse by clusters of defects or along boundaries. So diffusion in a real film may be many decades faster. The barrier wasn't checked apart from the other terms. In tests, a final mesh 1.6 times as dense moved 9 barriers by 0.01 eV on average (0.4% of their size, and 0.03 eV at most), and 21 vacancies' formation energies by 0.03 eV on average (1.4% of their size, and 0.13 eV at most). Cells of twice the size moved 14 barriers by 0.09 eV on average (3.0% of their size, and 0.39 eV at most), and 12 vacancies' formation energies by 0.07 eV on average (2.3% of their size, and 0.29 eV at most). VASP in our DFT code's place moved 7 barriers by 0.01 eV on average (0.3% of their size, and 0.02 eV at most), and 4 vacancies' formation energies by 0.01 eV on average (0.3% of their size, and 0.02 eV at most). The search can miss a lower path or form. Of 53 routes that a test searched again, twice as hard and with other potentials, 4 ended with a saddle or a resting form over 0.1 eV lower, and 2 with one that much higher, by up to 23% of the barrier. Binding energies are less sure in proportion. The denser mesh moved 7 of them by 0.03 eV on average (9% of their size, and 0.06 eV at most), and the larger cells moved 10 by 0.04 eV (10%, and 0.14 eV at most).", "host": {"name": "C49 TiSi₂", "structure": "ZrSi₂ type (C49)", "space_group": "Cmcm (63)", "r²SCAN lattice constants, Å": [3.527, 13.514, 3.565], "r²SCAN bulk modulus, GPa": 139, "supercell": "120 sites, at least 13.2 Å from their images", "formation energy, eV per atom": {"r²SCAN": -0.55, "PBEsol": -0.67, "RPBE": -0.52, "optB86b-vdW": -0.57}, "r²SCAN mean Bader charges, e": {"Ti": 1.25, "Si": -0.62}, "r²SCAN chemical potentials, in eV from the pure elements'": {"Ti-rich (where Si vacancies cost nothing)": {"Ti": -0.25, "Si": -0.7}, "Si-rich": {"Ti": -1.66, "Si": 0.0}}}, "values": {"migration barrier, eV": {"r²SCAN": 4.03, "PBEsol": 4.0, "RPBE": 3.68, "optB86b-vdW": 3.82}, "vacancy's formation energy, eV": {"against pure Ti": {"r²SCAN": 2.93, "PBEsol": 2.94, "RPBE": 2.6, "optB86b-vdW": 2.79}, "Ti-rich (where Si vacancies cost nothing)": {"r²SCAN": 2.68, "PBEsol": 2.94, "RPBE": 2.4, "optB86b-vdW": 2.79}, "Si-rich": {"r²SCAN": 1.27, "PBEsol": 0.93, "RPBE": 1.03, "optB86b-vdW": 1.09}}, "activation energy with equilibrium vacancies, eV": {"Ti-rich (where Si vacancies cost nothing)": {"r²SCAN": 6.46, "PBEsol": 6.58, "RPBE": 5.82, "optB86b-vdW": 6.31}, "Si-rich": {"r²SCAN": 5.05, "PBEsol": 4.56, "RPBE": 4.44, "optB86b-vdW": 4.62}}, "binding energy of the lowest pair, eV": {"r²SCAN": 0.26, "PBEsol": 0.37, "RPBE": 0.26, "optB86b-vdW": 0.3}, "activation energy at a fixed concentration of vacancies, eV": {"r²SCAN": 3.77, "PBEsol": 3.63, "RPBE": 3.41, "optB86b-vdW": 3.52}, "the path's highest hop that moves the guest": {"in which": "an atom of Ti moves 3.29 Å and the guest moves 1.17 Å", "its top over the lowest pair, eV": {"r²SCAN": 4.03, "PBEsol": 3.88, "RPBE": 3.68, "optB86b-vdW": 3.82}}, "directions": "That barrier is for travel along [0 0 1] or any equivalent. A vacancy that goes further than 6.0 Å from the guest wasn't tried, and might open more directions at that barrier.", "migration barrier in all three dimensions (an upper bound), eV": {"r²SCAN": 5.87, "PBEsol": 6.26, "RPBE": 5.5, "optB86b-vdW": 5.81}, "agreement": "r²SCAN, PBEsol, RPBE and optB86b-vdW put the migration barrier from 3.68 to 4.03 eV, a spread of 9% of r²SCAN's value."}, "rates": {"about": "Each is log₁₀ of a rate in s⁻¹, as ν exp(−E/kT) with that functional's energy. ν is 5 THz, the frequency in a sine-shaped well of the limiting hop's r²SCAN height, length and mass. That leaves out the entropy and the number of equivalent hops, which can add two or more decades, and an error of 0.1 eV is 0.75 decades at 400 °C.", "one pair's passages over the highest saddle": {"100 °C": {"r²SCAN": -41.8, "PBEsol": -41.4, "RPBE": -36.9, "optB86b-vdW": -38.9}, "400 °C": {"r²SCAN": -17.5, "PBEsol": -17.3, "RPBE": -14.8, "optB86b-vdW": -15.9}, "800 °C": {"r²SCAN": -6.3, "PBEsol": -6.1, "RPBE": -4.6, "optB86b-vdW": -5.3}}}, "the lowest form, in r²SCAN": {"form": "The guest lies off the sites, 0.85 Å from the nearest. Empty sites: Ti (0.9 Å from the guest), Ti (4.2 Å from the guest).", "guest's nearest atoms' distances, Å": {"Si": [2.35, 2.37, 2.44, 2.5, 2.63, 2.76, 2.89, 3.02], "Ti": [2.98]}, "guest's Bader charge, e": -1.59, "guest's Bader volume, Å³": 20.8, "guest's moment, μB": 0.0, "relaxation volume, Å³": 0.4, "atoms around the guest (x y z from it, Å)": "Si 1.76 0.56 1.46; Si -0.47 -1.95 1.25; Si 1.37 -1.91 -0.66; Si -2.15 0.75 1.02; Si 1.25 2.23 -0.61; Si 1.14 0.74 -2.41; Si -2.21 -1.74 -0.68; Ti -0.43 0.17 2.95; Si -0.49 -1.70 -2.45; Ti 3.07 0.16 -0.69; Ti -0.49 2.98 1.09; Si -2.26 2.35 -0.73; Si -2.17 0.73 -2.44"}, "the highest saddle, in r²SCAN": {"on a hop in which": "an atom of Ti moves 3.29 Å and the guest moves 1.17 Å", "guest's nearest atoms' distances, Å": {"Si": [2.32, 2.35, 2.36, 2.41, 2.58, 2.59], "Ti": [2.9]}, "guest's Bader charge, e": -1.94, "guest's Bader volume, Å³": 21.2, "guest's moment, μB": 0.0, "relaxation volume, Å³": 10.2, "atoms around the guest (x y z from it, Å)": "Si 0.01 -1.95 1.26; Si -1.85 0.98 1.07; Si 1.86 0.93 1.10; Si -1.09 0.57 -2.07; Si 1.77 -1.74 -0.70; Si -1.80 -1.73 -0.70; Ti 0.00 0.26 2.89; Si -0.02 -1.68 -2.61; Si 1.77 2.46 -0.75; Si 1.68 0.85 -2.51; Ti -0.02 3.04 1.01; Si -1.88 2.61 -0.83"}, "path": {"about": "Energies here are r²SCAN's with the quicker settings, over form A, which is the lowest with the final ones. These hops can be repeated without end, and each round advances the guest by 1.78 Å along [0 0 1] on average.", "forms": {"A": {"energy, eV": 0.0, "form": "The guest lies off the sites, 0.85 Å from the nearest. Empty sites: Ti (0.9 Å from the guest), Ti (4.2 Å from the guest)."}, "B": {"energy, eV": 1.16, "form": "The guest lies off the sites, 1.89 Å from the nearest. Empty sites: Ti (2.8 Å from the guest), Ti (2.8 Å from the guest)."}, "C": {"energy, eV": 0.17, "form": "The guest is on a site of Ti, 0.68 Å from its centre. Empty site: Ti (5.2 Å from the guest)."}, "D": {"energy, eV": 0.09, "form": "The guest lies off the sites, 0.73 Å from the nearest. Empty sites: Ti (0.7 Å from the guest), Ti (4.7 Å from the guest)."}}, "hops": [{"from": "A", "to": "B", "in which": "the guest moves 2.03 Å", "top, eV": 2.89}, {"from": "B", "to": "A", "in which": "the guest moves 2.03 Å", "top, eV": 2.89}, {"from": "A", "to": "C", "in which": "an atom of Ti moves 3.29 Å and the guest moves 1.17 Å", "top, eV": 4.03}, {"from": "C", "to": "D", "in which": "the guest moves 0.93 Å", "top, eV": 0.18}, {"from": "D", "to": "D", "in which": "the guest moves 4.69 Å", "top, eV": 3.73}, {"from": "D", "to": "C", "in which": "the guest moves 0.93 Å", "top, eV": 0.18}, {"from": "C", "to": "A", "in which": "an atom of Ti moves 3.29 Å and the guest moves 1.17 Å", "top, eV": 4.03}]}, "run_times": ["r²SCAN relaxation of the perfect supercell, in our DFT code (120 atoms): 64 s on 16 vCPUs (AMD EPYC).", "r²SCAN single points at the full cutoff, on the fine mesh with a search for lower electronic states, and on the coarse mesh, in our DFT code, 12 runs (119 to 120 atoms): 33 to 58 s each on one H100.", "single points in PBEsol, RPBE, optB86b-vdW, in our DFT code, 4 runs (119 to 120 atoms): 11 to 76 s each on one H100.", "relaxations of a reference crystal or molecule in each functional, in our DFT code, 8 runs (1 to 8 atoms): 11 to 103 s each on 8 vCPUs (AMD EPYC, AMD EPYC 9755).", "a search for forms and paths with the learned potential PET-OMat-S 1.0, which only proposes structures (119 atoms): 2,402 s on 8 vCPUs (AMD EPYC).", "a stretch of the search for the lowest path, which is many r²SCAN relaxations and elastic bands, in our DFT code (119 atoms): 874 s on one H100.", "a search for single sites' forms with the learned potential PET-OMat-S 1.0, which only proposes structures, 2 runs (119 to 120 atoms): 68 to 320 s each on 4 vCPUs (AMD EPYC, Intel Xeon).", "r²SCAN relaxations of one site, in our DFT code, 2 runs (119 to 120 atoms): 70 to 164 s each on 8 vCPUs (AMD EPYC, AMD EPYC 9755)."]}